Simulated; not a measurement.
{"formula": "Ca2GeO4", "space_group": "Pnma", "property": "point defect", "of": {"defect": "Li on Ca's site", "site": ["Ca", "4a", 0, 0, 0]}, "method": {"name": "r²SCAN supercell at one k-point, searched from several starting structures in PBEsol, corrected for its size, and set against HSE06's band edges, with the energies of the states that are stable or nearly so from a larger supercell of 280 atoms", "program": "VASP 6.6.1, with our DFT code for the band edges and the permittivity, and pydefect 0.10.1 for the correction", "known_error": "Twenty-four acceptors' levels were 0.26 eV from measured ones on average, and mostly too deep, and localised holes were up to 0.8 eV too deep; formation energies were 0.5 eV off for Schottky and Frenkel pairs, nearly all in halides, and a like calculation of neutral oxygen vacancies was 0.8 eV off; those tests had no larger supercell, with which 21 acceptors' error fell from 0.22 to 0.16 eV."}, "notes": ["Only the nearest neighbours are listed, so longer bonds may be left out. An element's sites are numbered in the order in which the structure lists them. HSE06 often makes so wide a gap too narrow, by a few tenths of an eV or, in the widest, by over 2 eV, so levels may lie further from one edge or both than is given, and one just inside the true gap may be missed. The edges' error also passes into the formation energies of charged states, and of those with a shallow or localised carrier.", "The remaining notes are on the crystal's structure and ground state.", "The gap in r²SCAN is typically 20 to 30% too narrow, by our tests."], "caution": "Some of these results are doubtful; see the notes after them.", "values": {"host_band_gap_eV": 5.46, "stable_charges": [0, -1], "further_charges_may_be_stable": true, "transition_levels": [{"charges": "0/-1", "above_valence_band_eV": 1.78, "below_conduction_band_eV": 3.68, "kind": "hole localised at the defect"}], "formation_energy_with_fermi_level_at_valence_band_top_eV": {"+1": 1.93, "0": 1.61, "-1": 3.39}, "formation_energy_with_fermi_level_in_mid_gap_eV": 0.66, "growth_for_these_energies": {"favours_the_defect": "most", "chemical_potentials_from_elements_at_0_K_eV": {"Li": -2.86, "Ca": -5.73}, "in_equilibrium_with": ["O₂ gas at 1000 K and 1 bar", "solid Li₂GeO₃ from the Materials Project"]}, "unpaired_electrons": {"0": 1, "-1": 0}, "capture_of_a_carrier": {"charge_before": 0, "captures": "electron", "zero_phonon_line_eV": 3.68, "relaxation_energy_eV": 1.21, "mean_phonon_energy_meV": 58, "huang_rhys_factor": 21.0, "classical_barrier_to_nonradiative_capture_eV": 1.26, "emission_peak_if_radiative_eV": 2.47, "emission_width_at_300_K_eV": 0.69}}, "structure": {"cell": {"a": 11.388, "b": 6.778, "c": 5.238}, "sites": [["Ca", "4a", 0, 0, 0], ["Ca", "4c", 0.2204, 0.25, 0.4922], ["Ge", "4c", 0.4039, 0.25, 0.9303], ["O", "4c", 0.0461, 0.25, 0.7124], ["O", "4c", 0.4072, 0.25, 0.2634], ["O", "8d", 0.1637, 0.5438, 0.2837]], "relaxed_in": "r²SCAN", "starting_structure": "a measured one from the Crystallography Open Database"}, "ground_state": {"method": "r²SCAN", "program": "our DFT code", "energy_above_hull_meV_per_atom": 0, "magnetic_order": "none"}, "notes_on_the_results": {"notes": ["Charges from +1 to −1 were calculated, in a supercell of 112 atoms whose images lie 12.5 Å apart. There, at one mean-value k-point, away from Γ, VASP relaxed 65 defect structures with PBEsol, and then, with r²SCAN, the best at each charge that the defect held. A relaxation stops, often at its first step in the second functional, once it is predicted to gain under 4 meV more in the first or 8 meV in the second, and that gain is counted. One that runs out of steps may have up to 50 meV left. The size correction (after Kumagai and Oba) uses a static permittivity of 7.6 to 8.1 by axis. Each of two sites of Ca had its own search through the charges. The numbers here are for the site Ca1, on which the defect costs least in r²SCAN, to within 0.05 eV, at a charge of 0.", "Aligned by the mean electrostatic potential, HSE06's valence-band top lies 0.79 eV below r²SCAN's, and its conduction-band bottom 0.34 eV above r²SCAN's, whose gap is 4.33 eV with the supercell's settings. Unless it is said below, a deep level stays put while those edges move, so its depth changes by that edge's shift.", "With r²SCAN, VASP also relaxed the states that are stable or nearly so in a larger supercell, of 280 atoms whose images lie 16.9 Å apart, and corrected them likewise. That changed their energies by 0.00 eV at 0 with the hole trapped and −0.02 eV at −1. The results include those changes, while the structures, the relaxation that follows a capture and any other state's energy are the first cell's. Counting from the valence-band top, the first cell alone gave (0/−1) at 1.80 eV.", "At the level (0/−1) the hole is localised on a single O (one with 2 Ca and 1 Ge neighbours). Its energy is taken from the orbital that it empties, in the distorted cell with that orbital filled, since r²SCAN would spread it out, and moves with the valence-band top from r²SCAN to HSE06. It isn't known whether the defect can turn positive, since no starting structure put a second hole into the first one's distortion.", "At a charge of −1, it has 6 O at 2.22 to 2.48 Å, where Ca had 6 O at 2.33 to 2.40 Å. At a charge of 0 the defect has the localised hole. 82% of its orbital is on one O, with 10% on another O nearby. The first O's bond to Ge, of 1.77 Å, lengthens by 0.07 Å, and its 2 bonds to Ca, of 2.28 to 2.38 Å, lengthen by 0.16 Å. Farther out, one Li at 2.48 Å moves most, by 0.33 Å outwards.", "At a charge of +1 it or the atoms near it can rearrange, but the best such structure that was found misses being stable by 0.32 eV where it comes nearest: it has 5 O at 2.00 to 2.33 Å, where Ca had 6 O at 2.33 to 2.40 Å (of which 1 O is now 2.69 Å away), and lies 0.5 Å off the site, and 2 O atoms have moved 1.0 to 1.1 Å off their sites, and two O have formed a bond of 1.52 Å.", "At a charge of 0 the defect can capture an electron from the conduction-band bottom, which frees 3.68 eV. The atoms then move, by 2.5 amu^½ Å in mass-weighted distance, and give 1.21 eV to phonons, so the emission peaks at 2.47 eV. Of that relaxation, 0.33 eV is the correction for the cell's size, mostly for the ions' polarisation beyond it. The motion and its forces are only those within the cell. By the forces that set off that motion, the phonons' mean energy is 58 meV, and so the Huang–Rhys factor is 21. That makes the band 0.62 eV wide at half its height in the cold, and 0.69 eV at 300 K. The two states' parabolas cross 1.3 eV up, which is the classical barrier to capture without light. Any error in HSE06's gap passes into these energies. Stiff modes rule the phonons' mean energy, so the Huang–Rhys factor is a lower bound. In our tests in GaN, this method's emission peaks were 0.15 to 0.9 eV too low.", "The levels on the other site are only for information, and are from r²SCAN's energies in the first supercell, counted from HSE06's valence-band top. On Ca2 it costs 0.70 eV more in mid-gap, and has (+2/0) unsettled at 0.73 eV; (0/−1) at 1.77 eV.", "By this method a hole also traps itself in the perfect crystal, by 0.78 eV, so no more than the rest of its depth binds it to the defect.", "O₂ is taken as no richer than at 1000 K and 1 bar, and all else is at 0 K. With the Fermi level less than 2.07 eV below the conduction-band bottom its energy is below zero, so it would form until it had pushed the Fermi level back.", "The remaining notes are on the crystal's structure and ground state.", "Learned potentials relaxed some other structures of this formula and put them higher, and DFT didn't calculate them, so one may still be lower."]}, "run_times": {"this_property": ["Our DFT code, r²SCAN single point (28 atoms, 24 k-points): 15 s on 4 vCPUs (AMD EPYC).", "Our DFT code, HSE06 single point with band energies (28 atoms, 18 k-points, bands at 6 k-points): 3.6 min on 16 vCPUs (AMD EPYC).", "Our DFT code, r²SCAN single point with band energies (28 atoms, 64 k-points, bands at 4 k-points): 23 s on 16 vCPUs (AMD EPYC).", "Our DFT code, r²SCAN DFPT Γ-point phonons, permittivity and Born charges with their ground state (28 atoms, 24 k-points, further k-points of its own for the field's response): 71 s on 16 vCPUs (AMD EPYC).", "pydefect, finite-size charge corrections, 83 runs: 2 to 4 s each on 4 vCPUs (AMD EPYC), summing to 3.9 min.", "Its runs, timed or not, include those on the perfect crystal, and any on an element, but not those behind its hull of competing phases."]}}